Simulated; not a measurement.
{"formula": "CaSi", "space_group": "P2_12_12_1", "property": "electric field gradients and quadrupole couplings", "method": {"name": "r²SCAN", "program": "dft", "known_error": "In our tests on 74 crystals, 83 quadrupole couplings of various elements lay typically 10% from the measured ones, and within 25% four times in five, though small ones can be far off."}, "notes": ["The gradients are for atoms at rest. Vzz is the tensor's principal value of largest size. A coupling is the size of eQVzz/h, for the isotope's tabulated quadrupole moment Q (Stone, IAEA, INDC(NDS)-0833, 2021). A site's number counts its element's sites in the structure's order."], "caution": "Some of these results are doubtful; see the notes after them.", "structure": {"cell": {"a": 5.93, "b": 5.999, "c": 10.626}, "sites": [["Ca", "4a", 0.0994, 0.0969, 0.0681], ["Ca", "4a", 0.1654, 0.3459, 0.7197], ["Si", "4a", 0.0976, 0.5594, 0.969], ["Si", "4a", 0.1691, 0.1607, 0.3636]], "relaxed_in": "r²SCAN", "starting_structure": "a calculated one from the Alexandria database"}, "values": {"sites": {"Ca1": {"Vzz_1e21_V_per_m2": 0.95, "asymmetry": 0.82, "Vzz_axis": "at 59° to its shortest bond (to Si)", "isotope": "43Ca", "quadrupole_coupling_size_MHz": 0.941, "highest_NQR_line_MHz": 0.187}, "Ca2": {"Vzz_1e21_V_per_m2": -1.94, "asymmetry": 0.78, "Vzz_axis": "at 20° to its shortest bond (to Si)", "isotope": "43Ca", "quadrupole_coupling_size_MHz": 1.92, "highest_NQR_line_MHz": 0.384}, "Si1": {"Vzz_1e21_V_per_m2": -3.64, "asymmetry": 0.69}, "Si2": {"Vzz_1e21_V_per_m2": -3.63, "asymmetry": 0.66}}}, "ground_state": {"method": "r²SCAN", "program": "dft", "energy_above_hull_meV_per_atom": 84, "magnetic_order": "none"}, "notes_on_the_results": {"notes": ["Where the asymmetry is near 1, Vzz's sign and axis say little.", "The remaining notes are on the crystal's structure and ground state.", "The crystal lies 84 meV per atom above another structure of this formula, a measured one (COD 1537395) in space group Cmcm.", "At its size, the gap in r²SCAN is typically 20 to 40% too narrow, by our tests, and can be under half the real one."]}, "run_times": {"this_property": ["r²SCAN single point with electric field gradients (16 atoms, 100 k-points): 39 s on 4 vCPUs (Intel Xeon)."]}}